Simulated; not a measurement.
{"formula": "NbP2S8", "space_group": "P-4n2", "property": "band gap under pressure", "method": {"name": "r²SCAN, from cells of slightly less and more volume with the shape and atoms relaxed, at 0 K", "program": "dft", "known_error": "In our tests of r²SCAN on nine mostly stiff crystals without moments, the gap's dE/d ln V was on average 1.0 eV from the measured one and its dE/dP 7 meV per GPa, though a soft crystal's error per GPa can be many times that."}, "notes": ["The remaining notes are on the crystal's structure and ground state.", "The gap in r²SCAN is typically 20 to 30% too narrow, by our tests."], "caution": "The crystal's structure or ground state is in some doubt; see the notes after the results.", "values": {"gap_slope_with_pressure_meV_per_GPa": -148, "gap_slope_with_log_volume_eV": 1.67, "least_direct_gap_slope_with_log_volume_eV": 1.7, "hydrostatic_bulk_modulus_GPa": 11.3}, "structure": {"cell": {"a": 12.155, "c": 7.579}, "sites": [["Nb", "4f", 0.0832, 0.4168, 0.25], ["P", "8i", 0.075, 0.1737, 0.0746], ["S", "8i", 0.0095, 0.7762, 0.2863], ["S", "8i", 0.0214, 0.8537, 0.8456], ["S", "8i", 0.0582, 0.5591, 0.4868], ["S", "8i", 0.1843, 0.2874, 0.0089]], "relaxed_in": "r²SCAN", "starting_structure": "a measured one from the Crystallography Open Database"}, "ground_state": {"method": "r²SCAN", "program": "dft", "energy_above_hull_meV_per_atom": 0, "band_gap_eV": 1.78, "magnetic_order": "none"}, "notes_on_the_results": {"notes": ["With 2% less and more volume (steps of 0.02 in ln V), and the shape and atoms relaxed, the pressure changes by +0.25 and −0.20 GPa, which is a bulk modulus of 11.3 GPa. Each 1% of volume changes a by 0.05% and c by 0.90%.", "The r²SCAN gap changes by −36 meV when squeezed and by +31 meV when stretched, so dE/d ln V is 1.67 eV and dE/dP is −147.8 meV per GPa.", "The least direct gap changes by −37 meV when squeezed and by +31 meV when stretched, so its dE/d ln V is 1.70 eV and its dE/dP is −150.7 meV per GPa.", "The remaining notes are on the crystal's structure and ground state.", "Its volume ends 7% larger than in the measured structure from which it began, which is beyond the usual error."]}, "run_times": {"this_property": ["r²SCAN relaxation in a fixed cell, 5 runs (44 atoms, 45 k-points): from 36 s (3 steps) to 83 s (6 steps) on 16 vCPUs (AMD EPYC), summing to 4.8 min.", "r²SCAN single point with band energies, 3 runs (44 atoms, 8 k-points, bands at 9 k-points): 18 to 19 s each on 16 vCPUs, summing to 56 s.", "Together these used 92 vCPU-minutes."]}}